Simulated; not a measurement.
{"subject": "A step of wet etching: the Si–C bond of Si(OH)₃–CH₂SiH₃, attacked in water by OH⁻, with 3 further water molecules", "context": "The cluster is a free molecule that stands for one site of SiC or SiCO, with no lattice to hold it. The etchant is met in TMAH, KOH and ammonia baths. Clusters and etchants are crossed systematically, so this needn't be a workable etch, and one step's rate isn't a film's etch rate.", "cluster_smiles": "O[Si:1](O)(O)[CH2:2][SiH3]", "etchant_smiles": "[OH-:3]", "numbered_atoms": "1 is the centre, 2 leaves it, and 3 or an atom like it attacks. Protons on N, O, S and halogens are free to move, so the names are of the starting forms.", "total_charge": -1, "method": {"search": "A learned potential (OrbMol-v2), with a correction for the solvent that we fitted to DFT, searched at random for the complexes, intermediates and saddles, with protons passing directly or by way of the other molecules. It kept only paths on which the named etchant breaks the named bond, though a water may bind the centre too, and which leave the cluster's other bonds whole. So an attack by another of the molecules, on another bond or on a capping group may be faster. Most of that search ran on a quicker network that we taught to copy the potential, which then refined the lowest. All structures are closed shells, so no path by way of radicals, or of the solid's own electrons and holes, was searched.", "structures_and_vibrations": "B3LYP-D4 in PySCF, in a C-PCM continuum of water with SMD's radii (but at least 2 Å for metals), then converged the lowest candidates, followed each saddle downhill to both its ends by relaxations in short steps, and gave the vibrations, by differences of its forces. Its basis is def2-SVP on H to F, and def2-TZVP on heavier atoms without the main groups' f functions, with diffuse functions on N, chalcogens and halogens. Every structure, vibration and energy here is from DFT or beyond. ", "energies": "Final energies are single points by PySCF, in the def2-TZVPD basis with density fitting, in SMD's continuum of water at 25 °C, with SMD18's radii for Br and I and at least 2 Å for each metal. Elements past Kr have def2's scalar-relativistic core potentials, and there is no other relativity, no spin–orbit coupling and no counterpoise correction. The second continuum is C-PCM, with 1.2 times the van der Waals radii (1.32 Å for H, and at least 2.4 Å for metals) and no surface tensions. The values in a vacuum are on the same structures. There most ions with two or more negative charges don't bind their last electrons, which only the basis holds in. CCSD(T) is a composite estimate of its basis limit in a vacuum, with ωB97M-V's solvation energy added: Hartree–Fock in quadruple zeta, MP2's correlation extrapolated from triple and quadruple zeta (both by PySCF), and Psi4's DLPNO-CCSD(T) less its local MP2 in triple zeta, with its normal cut-offs, but for a tight one on pairs and looser ones on triples. The bases are jun-cc-pV(n+d)Z for H, B to F and Al to Cl, cc-pwCVnZ for the d block, and aug-cc-pwCVnZ less its highest diffuse shell for the heavier p block, with core potentials from Cu on. The d block's outer cores and the heavier p block's d shells are correlated, and other cores are frozen. On 14 small reactions of ours, the local approximation was 0.014 eV (0.6% of their mean size) from canonical CCSD(T) on average, and at most 0.04 eV (3%), and bound every complex a little too weakly.", "charges_and_bond_orders": "Charges, Wiberg's bond orders (both in intrinsic atomic orbitals) and frontier levels are ωB97M-V's in SMD. Atoms are numbered by their lines in that point's own structure, and angles are in degrees.", "free_energies": "A free energy adds to each method's energy the zero-point and thermal terms of a rigid rotor and harmonic oscillator, with Grimme's free-rotor entropy for soft modes, at 1 mol/L. Each state is the lowest arrangement that was found for it, with no symmetry number or entropy of conformers, so values are for one bond. Changes of conformer and of hydrogen bonds, the moves of protons away from an intermediate's centre or within the reactants' and products' complexes, and a metal's uptake of water are all taken to be fast.", "barriers_and_rates": "The barrier is the largest rise in free energy along the path, from the separate reactants, their complex, or any intermediate that is reached before that rise's top. B3LYP-D4, with estimated thermal terms, judges which minima off the path are so reached. But where such a minimum seemed deep enough to raise the barrier, and its way in lay within about 30 kJ/mol of that top, ωB97M-V at 25 °C settles it for all methods. Every method's barrier is along the path that is lowest by ωB97M-V, which needn't be its own lowest. Rates are Eyring's, with no tunnelling or recrossing. The continuum is that of pure water at 25 °C at every temperature, which is a rough stand-in for a hot or concentrated bath, and its own entropy is counted in the energy. Bringing molecules together costs a gas's entropy here, so a barrier from the separate reactants probably grows too fast with temperature, by roughly 15 kJ/mol in 100 K, and these rates give no reliable activation energy."}, "known_errors": "These calculations missed their check against measurements, in every method. On 31 measured rates of molecules in water, ωB97M-V's barriers are 13 kJ/mol (17%) off on average, which is over a hundredfold in rate. It orders 49 of 53 clearly different pairs of molecules' rates rightly, but its differences are about as far off as the measured ones are large. Against 19 etch rates of Si, Ge and their compounds, each taken as one site's barrier, it's 27 kJ/mol (30%) off, and orders only 16 of 21 clear pairs rightly, so it doesn't predict selectivities. Its 22 activation energies are 30 kJ/mol (51%) too low on average. No molecule tested an oxidation, fluoride's attack on Si, or any bond of Si or Ge but Si–O, and nothing tested HfO₂, ZrO₂, a low-k film or any III–V compound but AlN. Water's own path also runs in such a bath, so a barrier above water's doesn't mean that this etchant slows the step. In our own tests, three new searches in place of the one, with an earlier and less thorough way of following them up, moved 102 barriers by 4 kJ/mol (6%) on average, 13 of them by over 10, and by at most 26. Converging and vibrating the structures again in a triple-zeta basis on every atom moved 21 smaller cases' barriers by 1.2 kJ/mol (1.4%) on average, and by at most 4. The forces leave out the grid's response. Adding it, on a finer grid, moved 34 structures' free energies by 0.3 kJ/mol on average (0.4% of a typical barrier), and by at most 3.", "separate_reactants": {"about": "The zero of every level is the cluster alone at 1 mol/L, and the etchant together with its waters at 1 mol/L, each in the continuum.", "cluster": {"centre": "Si2", "centre's_charge": 1.86, "centre's_neighbours": [{"atoms": "Si2–C5", "group": "CH₂(Si), which leaves", "length_ang": 1.842, "bond_order": 0.78, "charge": -1.14}, {"atoms": "Si2–O1", "group": "OH", "length_ang": 1.65, "bond_order": 0.75, "charge": -0.92, "hydrogen_bonds_accepted": 0, "angle_from_the_leaving_atom": 107}, {"atoms": "Si2–O3", "group": "OH", "length_ang": 1.645, "bond_order": 0.75, "charge": -0.92, "hydrogen_bonds_accepted": 0, "angle_from_the_leaving_atom": 108}, {"atoms": "Si2–O4", "group": "OH", "length_ang": 1.652, "bond_order": 0.75, "charge": -0.91, "hydrogen_bonds_accepted": 0, "angle_from_the_leaving_atom": 115}], "highest_filled_eV": -10.857, "lowest_empty_eV": 0.716}, "etchant_with_its_waters": {"molecules": "OH⁻ + 3 H₂O", "highest_filled_eV": -9.85}}, "mechanism": "associative: the centre takes a new group, and the bond breaks afterwards", "lowest_path_found": [{"point": "the reactants' complex", "molecules": "Si₂CH₇O₃⁻ + 4 H₂O", "free_energy_at_25_C_kJ_per_mol": {"ωB97M-V": -6.7, "PBE0-D3(BJ)": -9.8, "r²SCAN-D4": -13.3, "LC-ωPBE-D3(BJ)": -1.8, "CCSD(T)": -6.3, "ωB97M-V in C-PCM": -8.7}, "energy_without_thermal_terms_by_ωB97M-V_kJ_per_mol": -81.4, "centre": "Si2", "centre's_charge": 1.78, "centre's_neighbours": [{"atoms": "Si2–C5", "group": "CH₂(Si), which leaves", "length_ang": 1.872, "bond_order": 0.72, "charge": -1.14}, {"atoms": "Si2–O1", "group": "O", "length_ang": 1.601, "bond_order": 0.93, "charge": -1.08, "hydrogen_bonds_accepted": 2, "angle_from_the_leaving_atom": 113}, {"atoms": "Si2–O3", "group": "OH", "length_ang": 1.664, "bond_order": 0.73, "charge": -0.95, "hydrogen_bonds_accepted": 0, "angle_from_the_leaving_atom": 105}, {"atoms": "Si2–O4", "group": "OH", "length_ang": 1.672, "bond_order": 0.69, "charge": -0.96, "hydrogen_bonds_accepted": 0, "angle_from_the_leaving_atom": 109}]}, {"point": "saddle 1", "what": "Between the two ends of its descents, Si2–O9 forms.", "unstable_mode_per_cm": "177i", "that_mode_mostly_changes": ["Si2–O9"], "free_energy_at_25_C_kJ_per_mol": {"ωB97M-V": 44.8, "PBE0-D3(BJ)": 50.0, "r²SCAN-D4": 40.9, "LC-ωPBE-D3(BJ)": 54.0, "CCSD(T)": 49.8, "ωB97M-V in C-PCM": 41.3}, "energy_without_thermal_terms_by_ωB97M-V_kJ_per_mol": -32.4, "centre": "Si2", "centre's_charge": 1.8, "centre's_neighbours": [{"atoms": "Si2–C5", "group": "CH₂(Si), which leaves", "length_ang": 1.866, "bond_order": 0.75, "charge": -1.12}, {"atoms": "Si2–O1", "group": "OH", "length_ang": 1.696, "bond_order": 0.66, "charge": -0.95, "hydrogen_bonds_accepted": 0, "angle_from_the_leaving_atom": 98}, {"atoms": "Si2–O3", "group": "OH", "length_ang": 1.673, "bond_order": 0.71, "charge": -0.93, "hydrogen_bonds_accepted": 0, "angle_from_the_leaving_atom": 119}, {"atoms": "Si2–O4", "group": "OH", "length_ang": 1.655, "bond_order": 0.75, "charge": -0.92, "hydrogen_bonds_accepted": 0, "angle_from_the_leaving_atom": 119}, {"atoms": "Si2–O9", "group": "OH", "length_ang": 2.392, "bond_order": 0.2, "charge": -0.9, "hydrogen_bonds_accepted": 2, "angle_from_the_leaving_atom": 83}]}, {"point": "intermediate 1", "what": "an adduct", "molecules": "Si₂CH₉O₄⁻ + 3 H₂O", "free_energy_at_25_C_kJ_per_mol": {"ωB97M-V": 29.0, "PBE0-D3(BJ)": 37.3, "r²SCAN-D4": 29.2, "LC-ωPBE-D3(BJ)": 37.5, "CCSD(T)": 29.3, "ωB97M-V in C-PCM": 26.0}, "energy_without_thermal_terms_by_ωB97M-V_kJ_per_mol": -57.4, "centre": "Si2", "centre's_charge": 1.77, "centre's_neighbours": [{"atoms": "Si2–C5", "group": "CH₂(Si), which leaves", "length_ang": 1.89, "bond_order": 0.72, "charge": -1.11}, {"atoms": "Si2–O1", "group": "OH", "length_ang": 1.707, "bond_order": 0.67, "charge": -0.92, "hydrogen_bonds_accepted": 0, "angle_from_the_leaving_atom": 117}, {"atoms": "Si2–O3", "group": "OH", "length_ang": 1.718, "bond_order": 0.65, "charge": -0.89, "hydrogen_bonds_accepted": 1, "angle_from_the_leaving_atom": 116}, {"atoms": "Si2–O4", "group": "OH", "length_ang": 1.801, "bond_order": 0.53, "charge": -0.91, "hydrogen_bonds_accepted": 1, "angle_from_the_leaving_atom": 96}, {"atoms": "Si2–O8", "group": "OH", "length_ang": 1.798, "bond_order": 0.53, "charge": -0.93, "hydrogen_bonds_accepted": 1, "angle_from_the_leaving_atom": 96}]}, {"point": "saddle 2", "what": "Between the two ends of its descents, Si2–C5 breaks and H12 moves from O3 to C5.", "unstable_mode_per_cm": "181i", "that_mode_mostly_changes": ["Si2–C5", "C5–H12"], "free_energy_at_25_C_kJ_per_mol": {"ωB97M-V": 89.8, "PBE0-D3(BJ)": 93.4, "r²SCAN-D4": 86.8, "LC-ωPBE-D3(BJ)": 108.9, "CCSD(T)": 90.8, "ωB97M-V in C-PCM": 80.0}, "energy_without_thermal_terms_by_ωB97M-V_kJ_per_mol": 19.4, "centre": "Si2", "centre's_charge": 1.9, "centre's_neighbours": [{"atoms": "Si2–C5", "group": "CH₂(Si), which leaves", "length_ang": 2.839, "bond_order": 0.16, "charge": -1.25}, {"atoms": "Si2–O1", "group": "OH", "length_ang": 1.665, "bond_order": 0.69, "charge": -0.89, "hydrogen_bonds_accepted": 1, "angle_from_the_leaving_atom": 76}, {"atoms": "Si2–O3", "group": "OH", "length_ang": 1.665, "bond_order": 0.69, "charge": -0.89, "hydrogen_bonds_accepted": 1, "angle_from_the_leaving_atom": 77}, {"atoms": "Si2–O4", "group": "OH", "length_ang": 1.65, "bond_order": 0.74, "charge": -0.91, "hydrogen_bonds_accepted": 0, "angle_from_the_leaving_atom": 80}, {"atoms": "Si2–O8", "group": "OH", "length_ang": 1.647, "bond_order": 0.74, "charge": -0.95, "hydrogen_bonds_accepted": 0, "angle_from_the_leaving_atom": 179}], "other_changing_bonds": [{"atoms": "C5–H12", "length_ang": 2.234, "bond_order": 0.04}], "other_imaginary_modes_counted_as_real_per_cm": ["17i"]}, {"point": "the products' complex", "molecules": "SiH₃O₄⁻ + SiCH₆ + 3 H₂O", "free_energy_at_25_C_kJ_per_mol": {"ωB97M-V": -92.7, "PBE0-D3(BJ)": -85.9, "r²SCAN-D4": -97.0, "LC-ωPBE-D3(BJ)": -84.5, "CCSD(T)": -92.6, "ωB97M-V in C-PCM": -90.6}, "energy_without_thermal_terms_by_ωB97M-V_kJ_per_mol": -157.7, "centre": "Si2", "centre's_charge": 1.88, "centre's_neighbours": [{"atoms": "Si2–C5", "group": "CH₃(Si), which leaves", "length_ang": 4.362, "bond_order": 0, "charge": -0.88}, {"atoms": "Si2–O1", "group": "OH", "length_ang": 1.666, "bond_order": 0.69, "charge": -0.93, "hydrogen_bonds_accepted": 0}, {"atoms": "Si2–O3", "group": "OH", "length_ang": 1.665, "bond_order": 0.69, "charge": -0.94, "hydrogen_bonds_accepted": 0}, {"atoms": "Si2–O4", "group": "OH", "length_ang": 1.653, "bond_order": 0.72, "charge": -0.95, "hydrogen_bonds_accepted": 0}, {"atoms": "Si2–O9", "group": "O", "length_ang": 1.583, "bond_order": 0.96, "charge": -1.09, "hydrogen_bonds_accepted": 2}], "imaginary_modes_counted_as_real_per_cm": ["14i"]}], "barrier": {"at_25_C_kJ_per_mol": {"ωB97M-V": 96.5, "PBE0-D3(BJ)": 103.2, "r²SCAN-D4": 100.1, "LC-ωPBE-D3(BJ)": 110.6, "CCSD(T)": 97.1, "ωB97M-V in C-PCM": 88.7}, "range_over_the_methods_kJ_per_mol": 21.9, "that_range_as_percent_of_ωB97M-V's_barrier": 23, "by_ωB97M-V_it_runs": "from the reactants' complex to saddle 2", "its_parts_by_ωB97M-V_kJ_per_mol": {"energy_in_a_vacuum": 57.0, "the_continuum": 43.8, "zero_point_energy": -4.8, "thermal_enthalpy": -0.3, "minus_T_times_entropy": 0.8}, "the_same_rise_by_the_structures'_B3LYP-D4_kJ_per_mol": 126.0}, "rates": [{"celsius": 25, "barrier_by_ωB97M-V_kJ_per_mol": 96.5, "log10_of_the_rate_per_second_with_1_mol_per_L_of_etchant": {"ωB97M-V": -4.1, "PBE0-D3(BJ)": -5.3, "r²SCAN-D4": -4.7, "LC-ωPBE-D3(BJ)": -6.6, "CCSD(T)": -4.2, "ωB97M-V in C-PCM": -2.8}, "log10_of_the_dilute_rate_constant_from_the_separate_reactants_by_ωB97M-V_L_per_mol_s": -2.9}, {"celsius": 80, "barrier_by_ωB97M-V_kJ_per_mol": 100.6, "log10_of_the_rate_per_second_with_1_mol_per_L_of_etchant": {"ωB97M-V": -2.0, "PBE0-D3(BJ)": -2.6, "r²SCAN-D4": -2.0, "LC-ωPBE-D3(BJ)": -4.8, "CCSD(T)": -2.2, "ωB97M-V in C-PCM": -0.6}}], "net_reaction": {"about": "That bond's reaction with the neutral reagent, between separate molecules in the continuum with no explicit water, each at 1 mol/L but for water, which is pure. Against eight measured equilibria, ωB97M-V's net reactions are 28 kJ/mol (109%) too favourable for the four in which HF replaces a borate's OH, and 6 (47%) off on average for the rest.", "smiles": "O + O[Si](O)(O)C[SiH3] >> C[SiH3] + O[Si](O)(O)O", "free_energy_at_25_C_kJ_per_mol": {"ωB97M-V": -95.7, "PBE0-D3(BJ)": -90.2, "r²SCAN-D4": -100.4, "LC-ωPBE-D3(BJ)": -89.5, "CCSD(T)": -96.1, "ωB97M-V in C-PCM": -101.7}, "energy_without_thermal_terms_by_ωB97M-V_kJ_per_mol": -82.9}, "starts_in_the_search": 8289, "series": ["Si–CH₂SiH₃, with OH or F on the centre, in which what changes is the number of F groups on the centre", "Si(OH)₃ bound to a bridging C, in which what changes is the group that leaves", "Si(OH)–CH₂SiH₃, with OH or CH₂SiH₃ on the centre, in which what changes is the number of CH₂SiH₃ groups on the centre", "Si(OH)₃ bound to SiH₃ through a bridge, in which what changes is the bridge", "Si(OH)₃–CH₂SiH₃ with each etchant"], "structures_ang": {"the separate cluster": ["O -1.089 -1.054 -1.231", "Si 0.405 -0.538 -0.759", "O 1.176 -1.625 0.206", "O 1.382 -0.367 -2.080", "C 0.154 1.007 0.211", "Si -0.851 0.900 1.792", "H -1.162 -1.797 -1.848", "H 1.518 -2.446 -0.178", "H 1.048 0.132 -2.840", "H -0.332 1.747 -0.449", "H 1.149 1.413 0.467", "H -0.219 -0.029 2.763", "H -0.950 2.239 2.430", "H -2.228 0.418 1.516"], "the reactants' complex": ["O -0.114 -1.043 0.350", "Si -0.061 -0.133 -0.966", "O -0.906 -0.776 -2.248", "O -0.772 1.359 -0.711", "C 1.675 0.130 -1.612", "Si 2.913 0.907 -0.451", "O -2.437 -1.977 1.036", "O 0.590 -0.016 2.623", "O -0.160 2.454 1.776", "O -3.427 -1.661 -1.474", "H -1.520 -1.596 0.801", "H -1.816 -1.097 -2.044", "H -0.576 1.786 0.155", "H 2.085 -0.847 -1.927", "H 1.623 0.759 -2.519", "H 4.227 1.114 -1.120", "H 2.452 2.237 0.033", "H 3.155 0.054 0.743", "H -2.821 -1.347 1.664", "H 1.552 -0.102 2.695", "H 0.350 -0.447 1.731", "H 0.632 3.000 1.657", "H 0.174 1.604 2.167", "H -3.656 -2.533 -1.829", "H -3.165 -1.826 -0.529"], "saddle 1": ["O 0.245 -2.598 1.747", "Si 0.025 -1.142 0.905", "O -1.384 -0.657 1.666", "O 1.403 -0.357 1.377", "C -0.056 -1.839 -0.824", "Si -1.776 -2.153 -1.479", "O 1.549 1.486 -1.748", "O 2.340 2.306 0.804", "O -0.432 0.929 -0.202", "O -0.314 2.979 1.364", "H 0.237 -2.518 2.712", "H -1.627 0.230 1.357", "H 1.972 0.650 -1.990", "H 0.457 -1.172 -1.533", "H 0.478 -2.805 -0.829", "H -2.528 -3.090 -0.602", "H -2.562 -0.893 -1.574", "H -1.734 -2.753 -2.841", "H 2.229 2.116 -0.156", "H 1.582 0.564 1.100", "H 1.478 2.707 1.059", "H 0.734 1.221 -1.182", "H -1.228 0.843 -0.744", "H -0.641 3.756 0.889", "H -0.449 2.191 0.724"], "intermediate 1": ["O -0.811 -1.134 0.043", "Si -0.158 0.438 0.164", "O 1.481 0.876 0.436", "O 0.233 0.309 -1.590", "C -1.370 1.876 -0.020", "Si -3.136 1.335 -0.257", "O 1.600 -1.930 -2.209", "O -0.314 0.288 1.949", "O 2.982 -1.452 0.197", "O 1.434 -1.777 2.638", "H -0.879 -1.442 -0.872", "H 1.644 1.083 1.368", "H 0.706 1.083 -1.926", "H -1.338 2.519 0.876", "H -1.100 2.501 -0.888", "H -4.065 2.494 -0.391", "H -3.299 0.507 -1.483", "H -3.618 0.528 0.898", "H 2.135 -1.767 -3.000", "H -1.187 -0.028 2.221", "H 1.108 -1.077 -2.045", "H 2.571 -0.559 0.261", "H 2.597 -1.796 -0.639", "H 0.792 -1.053 2.436", "H 1.992 -1.822 1.835"], "saddle 2": ["O -1.204 0.770 -0.743", "Si -0.143 0.887 0.534", "O 0.783 -0.476 0.770", "O 0.611 2.341 0.731", "C 1.549 0.860 -1.745", "Si 3.337 1.000 -1.472", "O -0.391 -2.838 1.563", "O -1.139 0.907 1.845", "O -3.449 -0.826 -0.610", "O -2.700 -1.349 2.023", "H -0.695 0.709 -1.572", "H 1.381 -0.528 -0.003", "H 1.265 2.474 0.024", "H 1.297 -0.045 -2.331", "H 1.160 1.740 -2.292", "H 3.871 -0.167 -0.693", "H 3.668 2.213 -0.653", "H 4.305 1.101 -2.630", "H 0.105 -2.028 1.295", "H -1.726 0.120 1.970", "H 0.058 -3.155 2.362", "H -2.683 -0.213 -0.719", "H -4.234 -0.264 -0.687", "H -3.073 -1.250 1.117", "H -1.953 -1.982 1.914"], "the products' complex": ["O -0.002 2.147 2.080", "Si -0.511 0.566 1.957", "O -1.151 0.256 3.462", "O -1.733 0.604 0.845", "C 0.755 -0.120 -2.160", "Si 0.140 1.643 -2.177", "O 2.987 0.319 0.780", "O -2.157 -1.707 -0.582", "O 0.631 -0.485 1.645", "O 0.091 -2.753 0.515", "H 0.302 2.561 1.258", "H -1.897 0.808 3.738", "H -1.899 -0.214 0.316", "H 0.450 -0.625 -1.232", "H 1.855 -0.147 -2.224", "H 0.639 2.365 -3.380", "H -1.345 1.703 -2.203", "H 0.612 2.392 -0.981", "H 2.908 0.369 -0.183", "H -1.978 -1.556 -1.522", "H -1.357 -2.188 -0.242", "H 0.346 -0.682 -3.015", "H 2.077 0.026 1.095", "H -0.079 -3.399 1.216", "H 0.317 -1.884 0.994"]}, "run_times": ["search by a learned potential (OrbMol-v2) plus a model of solvation (25 atoms): 703 s on 32 vCPUs (AMD EPYC).", "convergence of saddles, with the descents to their ends, by B3LYP-D4 in C-PCM water, in PySCF, 2 runs (25 atoms): 361 to 412 s each on 8 vCPUs (AMD EPYC).", "relaxation of the lowest candidates by B3LYP-D4 in C-PCM water, in PySCF, 3 runs (25 atoms): 243 to 314 s each on 8 vCPUs (AMD EPYC).", "vibrations by B3LYP-D4 in C-PCM water, in PySCF, 5 runs (25 atoms): 579 to 736 s each on 16 vCPUs (AMD EPYC).", "search by a learned potential (OrbMol-v2) plus a model of solvation, 2 runs (11 to 14 atoms): 36 to 298 s each on 16 vCPUs (AMD EPYC).", "relaxation of the lowest candidates by B3LYP-D4 in C-PCM water, in PySCF, 5 runs (3 to 14 atoms): 17 to 429 s each on 4 vCPUs (AMD EPYC, Intel Xeon).", "vibrations by B3LYP-D4 in C-PCM water, in PySCF, 5 runs (3 to 14 atoms): 7 to 440 s each on 4 vCPUs (AMD EPYC, Intel Xeon).", "search by a learned potential (OrbMol-v2) plus a model of solvation, 3 runs (3 to 9 atoms): 10 to 208 s each on 4 vCPUs (AMD EPYC, Intel Xeon).", "def2-TZVPD single points in PySCF, in four functionals in SMD water, and in ωB97M-V also in C-PCM and a vacuum, 10 runs (3 to 25 atoms): 18 to 765 s each on 4 vCPUs (AMD EPYC, Intel Xeon)."]}